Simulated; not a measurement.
{"series": "Films of AuGa2 (space group Fm-3m) with diffuse faces", "what_changes": "the face and the current's direction", "about": "These values are gathered from the members' own records, and the series may have further members that aren't given here. A pair of members is compared in the methods that have both. The methods disagree on it if two put it in opposite orders, each by more than any stated margin, and it's otherwise too close to tell if one is within that margin. Signs are counted likewise. A percentage is null where the mean size is within the margin. Agreement between methods doesn't show that they're right.", "quantities": [{"quantity": "the resistivity at 10 nm and 295 K, in µΩ cm", "methods_and_checks": ["Plane-wave PAW DFT, on perfect crystals, each at its functional's own 0 K lattice. Each film or square line is a flawless single crystal at 295 K, with the bulk's bands, and with walls that are assumed to scatter every electron diffusely. Grain boundaries, liners, surface states and confinement are left out, so the narrowest widths only show that model's limit. It's solved in the relaxation-time approximation, in which each state takes the transport time of the nearest patch of the Fermi surface in the bulk's full Boltzmann solution for scattering by phonons. A mean is over 192 evenly spread orientations, as for long grains in series. This model passed its lab check on elemental metals' films. With diffuse faces the main method differed from 16 measured rises in resistivity of thin single-crystal films, of 6 elemental metals and nearly all from one laboratory, by 39% on average (12 too low), where our limit for passing is 50%, and gave about half of the one magnet's. It differed from 12 less certain values by a factor of 1.5 on average. An earlier study of this model missed a stricter limit on more films. Lines are unchecked. No compound has a firm check. The indices count a conventional cell whose a, b and c are 6.10, 6.10 and 6.10 Å."], "members": [{"member": "(001), with the current along [110]", "r²SCAN": 15.4, "PBEsol": 14.2, "RPBE": 16.1, "r²SCAN with spin–orbit coupling": 16.2}, {"member": "(001), with the current at right angles to [110]", "r²SCAN": 15.4, "PBEsol": 14.2, "RPBE": 16.1, "r²SCAN with spin–orbit coupling": 16.2}, {"member": "(110), with the current along [1-10]", "r²SCAN": 15.1, "PBEsol": 14.5, "RPBE": 17.5, "r²SCAN with spin–orbit coupling": 16.4}, {"member": "(110), with the current at right angles to [1-10]", "r²SCAN": 14.7, "PBEsol": 13.8, "RPBE": 16.0, "r²SCAN with spin–orbit coupling": 15.6}, {"member": "(111), with the current along [10-1]", "r²SCAN": 16.1, "PBEsol": 15.2, "RPBE": 17.4, "r²SCAN with spin–orbit coupling": 17.5}, {"member": "(111), with the current at right angles to [10-1]", "r²SCAN": 16.1, "PBEsol": 15.2, "RPBE": 17.4, "r²SCAN with spin–orbit coupling": 17.5}], "agreement": {"margin": 0.2, "all methods": {"on_each_member's_sign": {"agree": 6, "disagree": 0}, "on_each_pair's_order": {"agree": 7, "disagree": 2, "too_close_to_tell": 6}}, "PBEsol against r²SCAN": {"on_each_member's_sign": {"agree": 6, "disagree": 0}, "on_each_pair's_order": {"agree": 11, "disagree": 2, "too_close_to_tell": 2}, "mean_difference": -0.95, "mean_absolute_difference_as_percent_of_the_mean_size": 6.1, "mean_absolute_difference_in_changes_between_members_as_percent_of_their_mean_size": 39.0}, "RPBE against r²SCAN": {"on_each_member's_sign": {"agree": 6, "disagree": 0}, "on_each_pair's_order": {"agree": 7, "disagree": 2, "too_close_to_tell": 6}, "mean_difference": 1.28, "mean_absolute_difference_as_percent_of_the_mean_size": 8.3, "mean_absolute_difference_in_changes_between_members_as_percent_of_their_mean_size": 103.0}, "r²SCAN with spin–orbit coupling against r²SCAN": {"on_each_member's_sign": {"agree": 6, "disagree": 0}, "on_each_pair's_order": {"agree": 11, "disagree": 0, "too_close_to_tell": 4}, "mean_difference": 1.1, "mean_absolute_difference_as_percent_of_the_mean_size": 7.1, "mean_absolute_difference_in_changes_between_members_as_percent_of_their_mean_size": 52.0}}}]}